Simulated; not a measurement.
{"formula": "Mg2Ga2Te2S3", "space_group": "P-3m1", "property": "Bader charges", "method": {"name": "r²SCAN+rVV10, with Bader's analysis of the density", "program": "our DFT code", "known_error": "In our tests on over 100 crystals, our DFT code's and VASP's mean charges of an element differed by 0.01 e in the median, and by about 0.3 e at most, in perchlorates, where our DFT code's match a calculation with all the electrons."}, "notes": ["Sites are numbered by element in the order of the structure's list, and are given only where an element's atoms differ by 0.05 e or more.", "A Bader charge is not an oxidation state: in a salt it's usually smaller, and in an alloy it also counts how the atoms share the space.", "Our own script averages the atoms' charges, and gives any maximum of the density on a bond between two like atoms of a non-metal or metalloid to those atoms.", "The values leave out spin–orbit coupling.", "The remaining notes are on the crystal's structure and ground state.", "The gap in r²SCAN+rVV10 is typically 20 to 30% too narrow, by our tests.", "With spin–orbit coupling a gap in r²SCAN+rVV10 is usually too narrow, so it needn't be nearer the real one than the gap without."], "structure": {"cell": {"a": 3.939, "c": 16.008}, "sites": [["Mg", "2d", "1/3", "2/3", 0.0922], ["Ga", "2d", "1/3", "2/3", 0.6932], ["Te", "2d", "1/3", "2/3", 0.3878], ["S", "1a", 0, 0, 0], ["S", "2d", "1/3", "2/3", 0.83]], "relaxed_in": "r²SCAN+rVV10", "starting_structure": "a calculated one, made by putting other elements into a structure from the Materials Project or the Crystallography Open Database and relaxing it with the learned potential PET-OMat"}, "values": {"mean_charges_e": {"Mg": 1.71, "Ga": 0.89, "Te": -0.49, "S": -1.41}, "charges_of_unlike_sites_e": {"S1": -1.66, "S2": -1.28}, "mean_basin_volumes_Å3": {"Mg": 6.0, "Ga": 15.5, "Te": 38.9, "S": 31.4}}, "ground_state": {"method": "r²SCAN+rVV10", "program": "our DFT code", "energy_above_hull_meV_per_atom": 22, "magnetic_order": "none"}, "run_times": {"this_property": ["Our DFT code, r²SCAN+rVV10 single point with Bader charges (9 atoms, 225 k-points): 23 s on 4 vCPUs (AMD EPYC)."]}}